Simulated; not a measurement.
{"formula": "Tl2Mg2Mo3O12", "space_group": "P2_13", "property": "band gap", "method": {"name": "HSE06, without phonons or spin–orbit coupling, but for the values that name the coupling", "program": "dft"}, "notes": ["HSE06's band edges were sought on its k-mesh, at points where the ground state's bands lie at or near their edges, and where its own levels pointed to a narrower gap. So a place that symmetry doesn't fix is usually taken from those bands, and is only rough.", "The change that spin–orbit coupling makes to the gap is from HSE06 made self-consistent with it.", "HSE06's band edges weren't searched for again with the coupling, so its gap with that may really be narrower.", "Coordinates of k are in the reciprocal axes of the conventional cell."], "caution": "The crystal's structure or ground state is in some doubt; see the notes after the results.", "structure": {"cell": {"a": 10.764}, "sites": [["Tl", "4a", 0.0806, 0.0806, 0.0806], ["Tl", "4a", 0.3054, 0.3054, 0.3054], ["Mg", "4a", 0.588, 0.588, 0.588], ["Mg", "4a", 0.8637, 0.8637, 0.8637], ["Mo", "12b", 0.0489, 0.7225, 0.1291], ["O", "12b", -0.004, 0.067, 0.3532], ["O", "12b", 0.0215, 0.954, 0.8018], ["O", "12b", 0.0271, 0.7931, 0.2754], ["O", "12b", 0.0753, 0.2047, 0.7309]], "relaxed_in": "r²SCAN", "starting_structure": "a calculated one from the Materials Project"}, "values": {"band_gap_eV": 5.23, "gap_type": "indirect, but nearly direct", "valence_top_at": "Γ", "conduction_bottom_at": "near k = (0.39, 0.06, 0.28)", "least_direct_gap_eV": 5.24, "least_direct_gap_at": "near k = (0.38, 0, 0)", "band_gap_with_spin_orbit_eV": 4.97, "gap_type_with_spin_orbit": "direct, or nearly so", "least_direct_gap_with_spin_orbit_eV": 4.97}, "ground_state": {"method": "r²SCAN", "program": "dft", "energy_above_hull_meV_per_atom": 0, "band_gap_eV": 4.31, "band_gap_with_spin_orbit_eV": 4.05, "magnetic_order": "none"}, "notes_on_the_results": {"notes": ["At their nearest, the two edges' k-points lie 0.28 Å⁻¹ apart.", "The remaining notes are on the crystal's structure and ground state.", "The ground state's band edges weren't searched for again with spin–orbit coupling, so its gap with that may be too wide."], "on_the_method": {"known_error": "In our tests on 35 oxides of early transition metals to which it gave over 4 eV, HSE06's gap was always wider than the measured one, mostly an edge of absorption, by 1.0 eV on average."}}, "run_times": {"this_property": ["HSE06 single point with band energies, 2 runs (76 atoms, 4 k-points): 97 s (bands at 4 k-points) and 2.4 min (bands at 5 k-points) on 32 vCPUs (Intel Xeon).", "HSE06+SOC single point with band energies (76 atoms, 4 k-points, bands at 4 k-points): 14 min on 32 vCPUs (AMD EPYC).", "Together these used 9.8 vCPU-hours."]}}